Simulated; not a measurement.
{"series": "MoBr2* → MoBr* + Br*, on the clean faces of conductors", "what_changes": "the face", "about": "These values are gathered from the members' own records, and the series may have further members that aren't given here. A pair of members is compared in the methods that have both. The methods disagree on it if two put it in opposite orders, each by more than any stated margin, and it's otherwise too close to tell if one is within that margin. Signs are counted likewise. A percentage is null where the mean size is within the margin. Agreement between methods doesn't show that they're right.", "quantities": [{"quantity": "the reaction's energy, in eV", "methods_and_checks": ["Plane-wave PAW DFT. rev-vdW-DF2 made the structures and vibrations, from starts that learned potentials proposed, and r²SCAN+rVV10, optB88-vdW and RPBE are single points on those structures. optB88-vdW is close kin to rev-vdW-DF2, so their agreement shows little, and RPBE has no dispersion, so it binds large fragments too weakly. A star marks what is adsorbed. Each fragment is alone in its cell on a clean face, where a film that grows is crowded and rough. Energies are electronic, with no zero-point energy unless they say so. Against 9 binding energies of H, O and small molecules on Ru, Rh and Ir, derived from measurements, the mean absolute error was 0.33 eV (29% of the mean size) in rev-vdW-DF2, 0.49 (43%) in r²SCAN+rVV10, 0.33 (29%) in optB88-vdW and 0.29 (25%) in RPBE. In rev-vdW-DF2, all of them were too strong. RPBE's error is mostly that of NH₃ and two alkanes, which it binds too weakly or not at all. In rev-vdW-DF2, 7 differences between them of over 0.2 eV (0.61 on average) were 25% off, and 100% had the right sign. So rev-vdW-DF2 missed our pass mark (0.2 eV and 25%, with differences under 50% off and 85% right in sign). Trends between faces are barely tested. No measured case had a halogen, a precursor or a large ligand, or was on Mo or a compound. In all 26 whole reactions that were checked against tabulated enthalpies (of metal halides, carbonyls and RuO₄), all four methods put the way from the gaseous precursor to the film too far uphill, by a mean 1.6 to 1.9 eV a molecule (47% to 57% of the mean size). Their spread doesn't show this error, and how it's shared among the steps is unknown."], "members": [{"member": "Mo(110)", "rev-vdW-DF2": -0.09, "r²SCAN+rVV10": -0.15, "optB88-vdW": -0.06, "RPBE": -0.02}, {"member": "Mo(111)", "rev-vdW-DF2": -0.14, "r²SCAN+rVV10": -0.19, "optB88-vdW": -0.14, "RPBE": -0.09}, {"member": "Mo(321)", "rev-vdW-DF2": -0.28, "r²SCAN+rVV10": -0.35, "optB88-vdW": -0.28, "RPBE": -0.42}, {"member": "Mo₃Si(110)", "rev-vdW-DF2": 0.3, "r²SCAN+rVV10": 0.32, "optB88-vdW": 0.3, "RPBE": 0.06}, {"member": "Mo₅Si₃(110)", "rev-vdW-DF2": 0.49, "r²SCAN+rVV10": 0.52, "optB88-vdW": 0.46, "RPBE": 0.39}, {"member": "hexagonal MoSi₂(10-11)", "note": "Br* moves an atom of the slab by 0.8 Å, so it doesn't simply lie on the face as that was cut.", "rev-vdW-DF2": -0.34, "r²SCAN+rVV10": -0.37, "optB88-vdW": -0.36, "RPBE": -0.32}, {"member": "tetragonal MoSi₂(110)", "rev-vdW-DF2": 0.61, "r²SCAN+rVV10": 0.71, "optB88-vdW": 0.54, "RPBE": 0.33}, {"member": "tetragonal MoSi₂(112)", "rev-vdW-DF2": -0.04, "r²SCAN+rVV10": 0.02, "optB88-vdW": -0.09, "RPBE": -0.21}, {"member": "β-Mo₂N(001)", "rev-vdW-DF2": 0.09, "r²SCAN+rVV10": 0.17, "optB88-vdW": 0.15, "RPBE": 0.04}], "agreement": {"margin": 0.05, "all methods but RPBE": {"on_each_member's_sign": {"agree": 8, "disagree": 0, "too_close_to_tell": 1}, "on_each_pair's_order": {"agree": 32, "disagree": 0, "too_close_to_tell": 4}}, "all methods": {"on_each_member's_sign": {"agree": 6, "disagree": 0, "too_close_to_tell": 3}, "on_each_pair's_order": {"agree": 30, "disagree": 4, "too_close_to_tell": 2}}, "r²SCAN+rVV10 against rev-vdW-DF2": {"on_each_member's_sign": {"agree": 8, "disagree": 0, "too_close_to_tell": 1}, "on_each_pair's_order": {"agree": 33, "disagree": 0, "too_close_to_tell": 3}, "mean_difference": 0.00889, "mean_absolute_difference_as_percent_of_the_mean_size": 21.0, "mean_absolute_difference_in_changes_between_members_as_percent_of_their_mean_size": 19.2}, "optB88-vdW against rev-vdW-DF2": {"on_each_member's_sign": {"agree": 8, "disagree": 0, "too_close_to_tell": 1}, "on_each_pair's_order": {"agree": 33, "disagree": 0, "too_close_to_tell": 3}, "mean_difference": -0.00889, "mean_absolute_difference_as_percent_of_the_mean_size": 10.9, "mean_absolute_difference_in_changes_between_members_as_percent_of_their_mean_size": 11.7}, "RPBE against rev-vdW-DF2": {"on_each_member's_sign": {"agree": 6, "disagree": 0, "too_close_to_tell": 3}, "on_each_pair's_order": {"agree": 30, "disagree": 3, "too_close_to_tell": 3}, "mean_difference": -0.0933, "mean_absolute_difference_as_percent_of_the_mean_size": 47.1, "mean_absolute_difference_in_changes_between_members_as_percent_of_their_mean_size": 38.2}}}, {"quantity": "the barrier, as the rise from the reactants to the highest of them, the top and the products, in eV", "methods_and_checks": ["Plane-wave PAW DFT. rev-vdW-DF2 made the structures and vibrations, from starts that learned potentials proposed, and r²SCAN+rVV10, optB88-vdW and RPBE are single points on those structures. optB88-vdW is close kin to rev-vdW-DF2, so their agreement shows little, and RPBE has no dispersion, so it binds large fragments too weakly. A star marks what is adsorbed. Each fragment is alone in its cell on a clean face, where a film that grows is crowded and rough. Energies are electronic, with no zero-point energy unless they say so. Against 15 barriers of small molecules on Ru, Rh, Ir and NiAl, derived from measurements (three are those of functionals that match molecular beams, one of them RPBE), the mean absolute error was 0.41 eV (46% of the mean size) in rev-vdW-DF2, 0.50 (55%) in r²SCAN+rVV10, 0.35 (39%) in optB88-vdW and 0.16 (18%) in RPBE. On average rev-vdW-DF2 put the 7 from the gas 0.56 eV (77%) too low, the 5 splittings on the surface 0.29 eV (31%) too low and the 3 recombinations 0.28 eV (22%) too high. In rev-vdW-DF2, 29 differences between them of over 0.2 eV (0.87 on average) were 58% off, and 86% had the right sign. So rev-vdW-DF2 missed our pass mark (0.2 eV and 25%, with differences under 50% off and 85% right in sign). RPBE met it. Trends between faces are barely tested. No measured case had a halogen, a precursor or a large ligand, or was on Mo or a silicide. In all 26 whole reactions that were checked against tabulated enthalpies (of metal halides, carbonyls and RuO₄), all four methods put the way from the gaseous precursor to the film too far uphill, by a mean 1.6 to 1.9 eV a molecule (47% to 57% of the mean size). Their spread doesn't show this error, and how it's shared among the steps is unknown."], "members": [{"member": "Mo(110)", "rev-vdW-DF2": 0.23, "r²SCAN+rVV10": 0.16, "optB88-vdW": 0.29, "RPBE": 0.43}, {"member": "Mo(111)", "note": "The saddle's mode hardly changes the reacting Mo–Br distance, so it's mainly another motion, such as a turn, a slide or an approach to the slab.", "rev-vdW-DF2": 0.21, "r²SCAN+rVV10": 0.18, "optB88-vdW": 0.23, "RPBE": 0.39}, {"member": "Mo(321)", "rev-vdW-DF2": 0.07, "r²SCAN+rVV10": 0.04, "optB88-vdW": 0.09, "RPBE": 0.05}, {"member": "Mo₃Si(110)", "rev-vdW-DF2": 0.4, "r²SCAN+rVV10": 0.45, "optB88-vdW": 0.37, "RPBE": 0.22}, {"member": "Mo₅Si₃(110)", "rev-vdW-DF2": 1.37, "r²SCAN+rVV10": 1.46, "optB88-vdW": 1.36, "RPBE": 1.13}, {"member": "hexagonal MoSi₂(10-11)", "note": "Br* moves an atom of the slab by 0.8 Å, so it doesn't simply lie on the face as that was cut.", "rev-vdW-DF2": 0.29, "r²SCAN+rVV10": 0.44, "optB88-vdW": 0.29, "RPBE": 0.32}, {"member": "tetragonal MoSi₂(110)", "r²SCAN+rVV10": 1.15, "optB88-vdW": 1.06, "RPBE": 1.07}, {"member": "tetragonal MoSi₂(112)", "rev-vdW-DF2": 0.53, "r²SCAN+rVV10": 0.64, "optB88-vdW": 0.51, "RPBE": 0.52}, {"member": "β-Mo₂N(001)", "rev-vdW-DF2": 0.38, "r²SCAN+rVV10": 0.33, "optB88-vdW": 0.43, "RPBE": 0.51}]}]}